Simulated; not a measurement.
{"series": "Core levels after adsorption of BCl3 on the hydroxylated (100) faces of Si and Ge", "what_changes": "the share of Ge", "about": "These values are gathered from the members' own records, and the series may have further members that aren't given here. A pair of members is compared in the methods that have both. The methods disagree on it if two put it in opposite orders, each by more than any stated margin, and it's otherwise too close to tell if one is within that margin. Signs are counted likewise. A percentage is null where the mean size is within the margin. Agreement between methods doesn't show that they're right.", "quantities": [{"quantity": "B 1s binding energy from the clean face's vacuum level, in eV", "methods_and_checks": ["Plane-wave PAW DFT in VASP 6.6.1, as the difference of total energies with and without a core hole, corrected on a surface for the hole's periodic images. Each functional takes the same structure, which r²SCAN+rVV10 in our DFT code relaxed, mostly from a learned potential's proposal. Each element's binding energies are tied to one measured line, so the functionals' agreement on their size shows little, and it's their changes between members that test them. The runs have a frozen core, and on our test molecules r²SCAN's 2p shifts of Al, Si, P and S were on average 6 to 7% larger than all-electron PySCF's, by up to 0.6 eV, and some metals' were off by as large a share or more. A small shift whose initial- and final-state parts nearly cancel can be off by a larger one. A member with unlike atoms of an element gives the sort that its note names. Unless the quantity names an element, that atom can be of another element from one member to the next, as the one that binds comes first. Outside metals each face has its own zero, its vacuum level, so a change of binding energy between faces includes that of their potentials, and spectra wouldn't show it as it stands. Members can differ in their site and coverage, and their own records have the known errors."], "members": [{"member": "Si(100)-(2×1), with one OH and one H on each dimer, and every OH on the same side of the row", "note": "1s of B in BCl3, bonded to 3 Cl, and to O of the surface; its sort is unchecked against measurements", "r²SCAN": 197.63, "HSE06": 197.55, "PBEsol": 197.61}, {"member": "Si₀.₅Ge₀.₅(100), with OH on each dimer's Si and H on its Ge, on alternate sides of the row", "note": "1s of B in BCl3, bonded to 3 Cl, and to O of the surface; its sort is unchecked against measurements", "r²SCAN": 197.86, "HSE06": 197.79, "PBEsol": 197.83}], "agreement": {"margin": 0.1, "all methods": {"on_each_member's_sign": {"agree": 2, "disagree": 0}, "on_each_pair's_order": {"agree": 1, "disagree": 0}}, "HSE06 against r²SCAN": {"on_each_member's_sign": {"agree": 2, "disagree": 0}, "on_each_pair's_order": {"agree": 1, "disagree": 0}, "mean_difference": -0.075, "mean_absolute_difference_as_percent_of_the_mean_size": 0.0, "mean_absolute_difference_in_changes_between_members_as_percent_of_their_mean_size": 4.3}, "PBEsol against r²SCAN": {"on_each_member's_sign": {"agree": 2, "disagree": 0}, "on_each_pair's_order": {"agree": 1, "disagree": 0}, "mean_difference": -0.025, "mean_absolute_difference_as_percent_of_the_mean_size": 0.0, "mean_absolute_difference_in_changes_between_members_as_percent_of_their_mean_size": 4.3}}}, {"quantity": "shift from free BCl3's B bonded to 3 Cl, in eV", "methods_and_checks": ["Plane-wave PAW DFT in VASP 6.6.1, as the difference of total energies with and without a core hole, corrected on a surface for the hole's periodic images. Each functional takes the same structure, which r²SCAN+rVV10 in our DFT code relaxed, mostly from a learned potential's proposal. Each element's binding energies are tied to one measured line, so the functionals' agreement on their size shows little, and it's their changes between members that test them. The runs have a frozen core, and on our test molecules r²SCAN's 2p shifts of Al, Si, P and S were on average 6 to 7% larger than all-electron PySCF's, by up to 0.6 eV, and some metals' were off by as large a share or more. A small shift whose initial- and final-state parts nearly cancel can be off by a larger one. A member with unlike atoms of an element gives the sort that its note names. Unless the quantity names an element, that atom can be of another element from one member to the next, as the one that binds comes first. Outside metals each face has its own zero, its vacuum level, so a change of binding energy between faces includes that of their potentials, and spectra wouldn't show it as it stands. Members can differ in their site and coverage, and their own records have the known errors."], "members": [{"member": "Si(100)-(2×1), with one OH and one H on each dimer, and every OH on the same side of the row", "note": "1s of B in BCl3, bonded to 3 Cl, and to O of the surface; counted from free BCl3's B bonded to 3 Cl; its sort is unchecked against measurements", "r²SCAN": -2.35, "HSE06": -2.43, "PBEsol": -2.37}, {"member": "Si₀.₅Ge₀.₅(100), with OH on each dimer's Si and H on its Ge, on alternate sides of the row", "note": "1s of B in BCl3, bonded to 3 Cl, and to O of the surface; counted from free BCl3's B bonded to 3 Cl; its sort is unchecked against measurements", "r²SCAN": -2.12, "HSE06": -2.19, "PBEsol": -2.15}], "agreement": {"margin": 0.1, "all methods": {"on_each_member's_sign": {"agree": 2, "disagree": 0}, "on_each_pair's_order": {"agree": 1, "disagree": 0}}, "HSE06 against r²SCAN": {"on_each_member's_sign": {"agree": 2, "disagree": 0}, "on_each_pair's_order": {"agree": 1, "disagree": 0}, "mean_difference": -0.075, "mean_absolute_difference_as_percent_of_the_mean_size": 3.4, "mean_absolute_difference_in_changes_between_members_as_percent_of_their_mean_size": 4.3}, "PBEsol against r²SCAN": {"on_each_member's_sign": {"agree": 2, "disagree": 0}, "on_each_pair's_order": {"agree": 1, "disagree": 0}, "mean_difference": -0.025, "mean_absolute_difference_as_percent_of_the_mean_size": 1.1, "mean_absolute_difference_in_changes_between_members_as_percent_of_their_mean_size": 4.3}}}, {"quantity": "Cl 2p3/2 binding energy from the clean face's vacuum level, in eV", "methods_and_checks": ["Plane-wave PAW DFT in VASP 6.6.1, as the difference of total energies with and without a core hole, corrected on a surface for the hole's periodic images. Each functional takes the same structure, which r²SCAN+rVV10 in our DFT code relaxed, mostly from a learned potential's proposal. Each element's binding energies are tied to one measured line, so the functionals' agreement on their size shows little, and it's their changes between members that test them. The runs have a frozen core, and on our test molecules r²SCAN's 2p shifts of Al, Si, P and S were on average 6 to 7% larger than all-electron PySCF's, by up to 0.6 eV, and some metals' were off by as large a share or more. A small shift whose initial- and final-state parts nearly cancel can be off by a larger one. A member with unlike atoms of an element gives the sort that its note names. Unless the quantity names an element, that atom can be of another element from one member to the next, as the one that binds comes first. Outside metals each face has its own zero, its vacuum level, so a change of binding energy between faces includes that of their potentials, and spectra wouldn't show it as it stands. Members can differ in their site and coverage, and their own records have the known errors."], "members": [{"member": "Si(100)-(2×1), with one OH and one H on each dimer, and every OH on the same side of the row", "note": "2p3/2 of Cl in BCl3, bonded to B; its sort is unchecked against measurements", "r²SCAN": 203.53, "HSE06": 203.53, "PBEsol": 203.52}, {"member": "Si₀.₅Ge₀.₅(100), with OH on each dimer's Si and H on its Ge, on alternate sides of the row", "note": "2p3/2 of Cl in BCl3, bonded to B; its sort is unchecked against measurements", "r²SCAN": 203.82, "HSE06": 203.82, "PBEsol": 203.8}], "agreement": {"margin": 0.1, "all methods": {"on_each_member's_sign": {"agree": 2, "disagree": 0}, "on_each_pair's_order": {"agree": 1, "disagree": 0}}, "HSE06 against r²SCAN": {"on_each_member's_sign": {"agree": 2, "disagree": 0}, "on_each_pair's_order": {"agree": 1, "disagree": 0}, "mean_difference": 0.0, "mean_absolute_difference_as_percent_of_the_mean_size": 0.0, "mean_absolute_difference_in_changes_between_members_as_percent_of_their_mean_size": 0.0}, "PBEsol against r²SCAN": {"on_each_member's_sign": {"agree": 2, "disagree": 0}, "on_each_pair's_order": {"agree": 1, "disagree": 0}, "mean_difference": -0.015, "mean_absolute_difference_as_percent_of_the_mean_size": 0.0, "mean_absolute_difference_in_changes_between_members_as_percent_of_their_mean_size": 3.4}}}, {"quantity": "shift from free BCl3's Cl bonded to B, in eV", "methods_and_checks": ["Plane-wave PAW DFT in VASP 6.6.1, as the difference of total energies with and without a core hole, corrected on a surface for the hole's periodic images. Each functional takes the same structure, which r²SCAN+rVV10 in our DFT code relaxed, mostly from a learned potential's proposal. Each element's binding energies are tied to one measured line, so the functionals' agreement on their size shows little, and it's their changes between members that test them. The runs have a frozen core, and on our test molecules r²SCAN's 2p shifts of Al, Si, P and S were on average 6 to 7% larger than all-electron PySCF's, by up to 0.6 eV, and some metals' were off by as large a share or more. A small shift whose initial- and final-state parts nearly cancel can be off by a larger one. A member with unlike atoms of an element gives the sort that its note names. Unless the quantity names an element, that atom can be of another element from one member to the next, as the one that binds comes first. Outside metals each face has its own zero, its vacuum level, so a change of binding energy between faces includes that of their potentials, and spectra wouldn't show it as it stands. Members can differ in their site and coverage, and their own records have the known errors."], "members": [{"member": "Si(100)-(2×1), with one OH and one H on each dimer, and every OH on the same side of the row", "note": "2p3/2 of Cl in BCl3, bonded to B; counted from free BCl3's Cl bonded to B; its sort is unchecked against measurements", "r²SCAN": -3.34, "HSE06": -3.36, "PBEsol": -3.34}, {"member": "Si₀.₅Ge₀.₅(100), with OH on each dimer's Si and H on its Ge, on alternate sides of the row", "note": "2p3/2 of Cl in BCl3, bonded to B; counted from free BCl3's Cl bonded to B; its sort is unchecked against measurements", "r²SCAN": -3.06, "HSE06": -3.07, "PBEsol": -3.06}], "agreement": {"margin": 0.1, "all methods": {"on_each_member's_sign": {"agree": 2, "disagree": 0}, "on_each_pair's_order": {"agree": 1, "disagree": 0}}, "HSE06 against r²SCAN": {"on_each_member's_sign": {"agree": 2, "disagree": 0}, "on_each_pair's_order": {"agree": 1, "disagree": 0}, "mean_difference": -0.015, "mean_absolute_difference_as_percent_of_the_mean_size": 0.5, "mean_absolute_difference_in_changes_between_members_as_percent_of_their_mean_size": 3.6}, "PBEsol against r²SCAN": {"on_each_member's_sign": {"agree": 2, "disagree": 0}, "on_each_pair's_order": {"agree": 1, "disagree": 0}, "mean_difference": 0.0, "mean_absolute_difference_as_percent_of_the_mean_size": 0.0, "mean_absolute_difference_in_changes_between_members_as_percent_of_their_mean_size": 0.0}}}]}